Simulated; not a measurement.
{"formula": "Fe3ZnGe", "space_group": "R-3m", "property": "altermagnetism and spin splitting", "method": {"name": "r²SCAN", "program": "dft", "known_error": "Its classing of a given order agreed with a second analysis for all 137 antiferromagnets in our tests, so it is as sure as the calculated order and structure."}, "notes": ["The remaining notes are on the crystal's structure and ground state.", "r²SCAN puts the magnetic metals Cr, Fe and Co too low in energy beside many of their compounds, so one that has been made can seem unstable, most of all where that element is among its competing phases.", "r²SCAN can give a metal moments that are too large, or that the real one lacks, and can choose the wrong order."], "values": {"is_altermagnet": false, "largest_spin_moment_within_a_sphere_μB": 2.57, "best_other_order_less_best_altermagnet_meV_per_magnetic_atom": -284}, "structure": {"cell": {"a": 5.074, "c": 18.356}, "sites": [["Fe", "18h", 0.167, 0.833, 0.2229], ["Zn", "6c", 0, 0, 0.1026], ["Ge", "6c", 0, 0, 0.3322]], "relaxed_in": "r²SCAN", "starting_structure": "a calculated one from the Alexandria database"}, "ground_state": {"method": "r²SCAN", "program": "dft", "energy_above_hull_meV_per_atom": 144, "magnetic_order": "antiferromagnetic"}, "notes_on_the_results": {"notes": ["In the calculated order, spins are parallel out to 3.58 Å, and opposed in all of the Fe–Fe pairs at 4.06 Å and in none at 4.39 Å. The real crystal's pattern can be another.", "It isn't an altermagnet, since a translation takes one spin's atoms to the other's, which makes the two spins' bands the same at every k-point. Of the orders that were searched, the best altermagnet lies 284 meV per Fe higher. That compares the best order of each sort on the structure and k-points of the search's rougher runs, and so leaves out what each gains by relaxing."]}}